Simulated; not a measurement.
{"formula": "Ba3Nb16O23", "space_group": "Cmmm", "property": "electric field gradients and quadrupole couplings", "method": {"name": "r²SCAN", "program": "dft", "known_error": "In our tests on 74 crystals, 83 quadrupole couplings of various elements lay typically 10% from the measured ones, and within 25% four times in five, though small ones can be far off."}, "notes": ["The gradients are for atoms at rest. Vzz is the tensor's principal value of largest size. A coupling is the size of eQVzz/h, for the isotope's tabulated quadrupole moment Q (Stone, IAEA, INDC(NDS)-0833, 2021). A site's number counts its element's sites in the structure's order."], "caution": "Some of these results are doubtful; see the notes after them.", "values": {"sites": {"Ba1": {"Vzz_1e21_V_per_m2": -0.7, "asymmetry": 0.4, "isotope": "137Ba", "quadrupole_coupling_size_MHz": 3.99, "highest_NQR_line_MHz": 2.05}, "Ba2": {"Vzz_1e21_V_per_m2": -1.82, "asymmetry": 0.02, "isotope": "137Ba", "quadrupole_coupling_size_MHz": 10.4, "highest_NQR_line_MHz": 5.18}, "Nb1": {"Vzz_1e21_V_per_m2": -10.0, "asymmetry": 0.0, "Vzz_axis": "along b", "isotope": "93Nb", "quadrupole_coupling_size_MHz": 77.4, "highest_NQR_line_MHz": 12.9}, "Nb2": {"Vzz_1e21_V_per_m2": -9.18, "asymmetry": 0.24, "Vzz_axis": "along a", "isotope": "93Nb", "quadrupole_coupling_size_MHz": 71.1, "highest_NQR_line_MHz": 11.8}, "Nb3": {"Vzz_1e21_V_per_m2": -14.1, "asymmetry": 0.26, "Vzz_axis": "along c", "isotope": "93Nb", "quadrupole_coupling_size_MHz": 109, "highest_NQR_line_MHz": 18.1}, "Nb4": {"Vzz_1e21_V_per_m2": -6.87, "asymmetry": 0.36, "Vzz_axis": "at 73° to its shortest bond (to O)", "isotope": "93Nb", "quadrupole_coupling_size_MHz": 53.2, "highest_NQR_line_MHz": 8.77}, "Nb5": {"Vzz_1e21_V_per_m2": -11.6, "asymmetry": 0.12, "Vzz_axis": "along a (towards a neighbouring O)", "isotope": "93Nb", "quadrupole_coupling_size_MHz": 90.0, "highest_NQR_line_MHz": 15.0}, "O1": {"Vzz_1e21_V_per_m2": -2.36, "asymmetry": 0.21, "isotope": "17O", "quadrupole_coupling_size_MHz": 1.46, "highest_NQR_line_MHz": 0.434}, "O2": {"Vzz_1e21_V_per_m2": -1.95, "asymmetry": 0.19, "isotope": "17O", "quadrupole_coupling_size_MHz": 1.21, "highest_NQR_line_MHz": 0.359}, "O3": {"Vzz_1e21_V_per_m2": 1.1, "asymmetry": 0.23, "isotope": "17O", "quadrupole_coupling_size_MHz": 0.682, "highest_NQR_line_MHz": 0.203}, "O4": {"Vzz_1e21_V_per_m2": -2.5, "asymmetry": 0.33, "isotope": "17O", "quadrupole_coupling_size_MHz": 1.55, "highest_NQR_line_MHz": 0.454}, "O5": {"Vzz_1e21_V_per_m2": 4.08, "asymmetry": 0.03, "isotope": "17O", "quadrupole_coupling_size_MHz": 2.53, "highest_NQR_line_MHz": 0.758}, "O6": {"Vzz_1e21_V_per_m2": 1.03, "asymmetry": 0.93, "isotope": "17O", "quadrupole_coupling_size_MHz": 0.639, "highest_NQR_line_MHz": 0.171}, "O7": {"Vzz_1e21_V_per_m2": 1.4, "asymmetry": 0.47, "isotope": "17O", "quadrupole_coupling_size_MHz": 0.864, "highest_NQR_line_MHz": 0.249}, "O8": {"Vzz_1e21_V_per_m2": 1.06, "asymmetry": 0.53, "isotope": "17O", "quadrupole_coupling_size_MHz": 0.658, "highest_NQR_line_MHz": 0.188}, "O9": {"Vzz_1e21_V_per_m2": 2.18, "asymmetry": 0.21, "isotope": "17O", "quadrupole_coupling_size_MHz": 1.35, "highest_NQR_line_MHz": 0.402}}}, "structure": {"cell": {"a": 12.493, "b": 20.962, "c": 4.167}, "sites": [["Ba", "2a", 0, 0, 0], ["Ba", "4i", 0, 0.201, 0], ["Nb", "4h", 0.3274, 0, 0.5], ["Nb", "4j", 0, 0.3989, 0.5], ["Nb", "8p", 0.1711, 0.3982, 0], ["Nb", "8q", 0.1667, 0.3048, 0.5], ["Nb", "8q", 0.169, 0.101, 0.5], ["O", "2c", 0.5, 0, 0.5], ["O", "4g", 0.334, 0, 0], ["O", "4h", 0.1596, 0, 0.5], ["O", "4i", 0, 0.4035, 0], ["O", "4j", 0, 0.1032, 0.5], ["O", "4j", 0, 0.2987, 0.5], ["O", "8p", 0.1598, 0.3005, 0], ["O", "8p", 0.1615, 0.0993, 0], ["O", "8q", 0.1665, 0.1996, 0.5]], "relaxed_in": "r²SCAN", "starting_structure": "a calculated one from the Materials Project"}, "ground_state": {"method": "r²SCAN", "program": "dft", "energy_above_hull_meV_per_atom": 0, "magnetic_order": "none"}, "notes_on_the_results": {"notes": ["By Löwdin's projections, Nb1's d orbitals hold 3.85 electrons, and dxy + dx²−y² − (dxz + dyz)/2 − dz² is −0.91, with z along the axis of Vzz; Nb3's d orbitals hold 3.88 electrons, and dxy + dx²−y² − (dxz + dyz)/2 − dz² is −0.90, with z along the axis of Vzz; Nb5's d orbitals hold 3.57 electrons, and dxy + dx²−y² − (dxz + dyz)/2 − dz² is −0.61, with z along the axis of Vzz. These counts move charge from anions to cations, so they compare only between sites with like neighbours, and to about 0.03 electron. A positive imbalance makes Vzz more positive, but uneven p orbitals, which aren't counted, often outweigh it.", "At Ba1, Ba2, O1, O2, O3, O4, O5, O6, O7, O8 and O9, a coarser mesh of k-points may change the gradient by up to a quarter, or by 0.04 × 10²¹ V/m² where it is small.", "Where the asymmetry is near 1, Vzz's sign and axis say little."]}, "run_times": {"this_property": ["r²SCAN single point with electric field gradients, 2 runs (42 atoms): 20 s (180 k-points) and 22 s (120 k-points) on 16 vCPUs.", "r²SCAN single point (42 atoms, 160 k-points): 66 s on 16 vCPUs (Intel Xeon).", "Together these used 29 vCPU-minutes."]}}